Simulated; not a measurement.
{"formula": "La8Sn3Sb3", "space_group": "C2", "property": "electric field gradients and quadrupole couplings", "method": {"name": "r²SCAN+rVV10", "program": "dft", "known_error": "In our tests on 74 crystals, none a known magnet or with a U, 83 quadrupole couplings lay typically 10% from the measured ones, but small ones can be far off, and in four salts with nearly degenerate d orbitals Fe's Mössbauer splittings were mostly 1.6 to 3 times too large."}, "notes": ["The gradients are for atoms at rest. Vzz is the tensor's principal value of largest size. A coupling is the size of eQVzz/h, for the isotope's tabulated quadrupole moment Q (Stone, IAEA, INDC(NDS)-0833, 2021). A site's number counts its element's sites in the structure's order.", "Spin–orbit coupling is left out, which can move the gradients at and beside Sn and Sb. In our tests it moved some heavy elements' by next to nothing, and Bi's in Bi₂Se₃ by over half.", "The gradients are those of the magnetic state, whose order, uneven filling of the orbitals or slight distortion can give a site a gradient or an asymmetry that the structure's symmetry forbids. Where it makes a site's atoms differ, the largest is given. An NQR line leaves out the hyperfine field of that order, which would split it."], "caution": "The crystal's structure or ground state is in some doubt; see the notes after the results.", "values": {"sites": {"La1": {"Vzz_1e21_V_per_m2": -5.17, "asymmetry": 0.16, "isotope": "139La", "quadrupole_coupling_size_MHz": 25.8, "highest_NQR_line_MHz": 5.5}, "La2": {"Vzz_1e21_V_per_m2": -6.04, "asymmetry": 0.42, "isotope": "139La", "quadrupole_coupling_size_MHz": 30.1, "highest_NQR_line_MHz": 6.33}, "La3": {"Vzz_1e21_V_per_m2": -5.77, "asymmetry": 0.2, "isotope": "139La", "quadrupole_coupling_size_MHz": 28.7, "highest_NQR_line_MHz": 6.13}, "La4": {"Vzz_1e21_V_per_m2": -5.59, "asymmetry": 0.43, "isotope": "139La", "quadrupole_coupling_size_MHz": 27.8, "highest_NQR_line_MHz": 5.85}, "Sn1": {"Vzz_1e21_V_per_m2": 4.7, "asymmetry": 0.3}, "Sn2": {"Vzz_1e21_V_per_m2": 4.03, "asymmetry": 0.17}, "Sb1": {"Vzz_1e21_V_per_m2": 7.0, "asymmetry": 0.23, "Vzz_axis": "along b", "isotope": "121Sb", "quadrupole_coupling_size_MHz": 91.9, "highest_NQR_line_MHz": 27.3}, "Sb2": {"Vzz_1e21_V_per_m2": 7.63, "asymmetry": 0.12, "Vzz_axis": "along c", "isotope": "121Sb", "quadrupole_coupling_size_MHz": 100, "highest_NQR_line_MHz": 30.0}}}, "structure": {"cell": {"a": 13.771, "b": 9.737, "c": 9.725, "beta": 134.95}, "sites": [["La", "4c", 0.0696, 0, 0.7502], ["La", "4c", 0.0714, 0.3582, 0.8912], ["La", "4c", 0.1786, 0.7497, 0.2494], ["La", "4c", 0.1789, 0.6105, 0.6092], ["Sn", "2a", 0, 0.0552, 0], ["Sn", "4c", 0.1246, 0.6793, 0.8753], ["Sb", "2b", 0, 0.3038, 0.5], ["Sb", "4c", 0.2492, 0.4297, 0.3744]], "relaxed_in": "r²SCAN+rVV10", "starting_structure": "a guess, made by putting other elements into another crystal's structure, and relaxing or resizing it with learned potentials"}, "ground_state": {"method": "r²SCAN+rVV10", "program": "dft", "energy_above_hull_meV_per_atom": 1, "magnetic_order": "ferromagnetic", "kind_of_order_is_decided_in_this_method": false}, "notes_on_the_results": {"notes": ["By Löwdin's projections, Sb1's p orbital along the axis of Vzz holds 1.27 electrons, and the two across it 1.28 each on average; Sb2's p orbital along the axis of Vzz holds 1.26 electrons, and the two across it 1.27 each on average. These counts move charge from anions to cations, so they compare only between sites with like neighbours, and to about 0.03 electron. In our tests an imbalance of under 0.2 electron followed the gradient poorly.", "At La1, La2, La3, La4, Sn1 and Sn2, a coarser mesh of k-points may change the gradient by up to a quarter, or by 0.04 × 10²¹ V/m² where it is small.", "The remaining notes are on the crystal's structure and ground state.", "The magnetic order is undecided, since the lowest states are too close to rank with confidence. DFT often gives a metal weak moments that the real one lacks, so this one's may not be real."]}, "run_times": {"this_property": ["r²SCAN+rVV10 single point with electric field gradients, 2 runs (14 atoms, spin-polarised): 2.3 min (192 k-points) and 4.4 min (448 k-points) on 16 vCPUs (AMD EPYC).", "r²SCAN+rVV10 single point (14 atoms, 192 k-points, spin-polarised): 4.9 min on 16 vCPUs (Intel Xeon).", "Together these used 3.1 vCPU-hours."]}}